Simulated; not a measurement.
{"material": "amorphous H₄₀N₃₀B₂₀Si₁₀ at 2.261 g/cm³", "nominal_atomic_percent": {"B": 20.0, "H": 40.0, "N": 30.0, "Si": 10.0}, "how_its_cells_were_made": "Learned potentials (NEPs) cooled 6 melts of about 140 atoms (starting temperature 3600 to 3900 K) at 7.8 to 33 K/ps, at the stated density. Of several coolings of each, the amorphous one of lowest energy was annealed by the learned potential PET-MAD. The amorphous ones were 6 from the NEP fitted to PBEsol. VASP, in r²SCAN+rVV10 without spin, then relaxed each glass's atoms at 0 K. Springs hindered gas molecules from forming while it was hot. The density is an input. So fast a quench leaves far more dangling bonds than a real film has, and the composition may really crystallise or unmix.", "cell": "Number 6 of 6. One cell's values scatter about the glass's.", "atoms_in_the_cell": {"B": 28, "H": 56, "N": 42, "Si": 14}, "structure": {"method": "A learned potential's quench, last relaxed in r²SCAN+rVV10 by our DFT code.", "cubic_cell_side_angstrom": 9.948, "positions_angstrom": {"B": [[0.91, 6.17, 4.63], [4.58, 4.52, 6.06], [3.4, 3.38, 7.92], [0.5, 6.63, 0.79], [7.35, 0.39, 6.17], [2.85, 5.96, 0.46], [2.11, 7.22, 2.55], [7.03, 4.46, 6.0], [9.44, 5.26, 6.48], [6.66, 9.11, 8.75], [5.17, 1.26, 2.56], [6.4, 6.54, 7.9], [1.5, 0.08, 0.53], [2.08, 4.77, 6.23], [0.56, 9.03, 8.16], [4.52, 6.81, 2.27], [3.77, 8.06, 4.33], [7.07, 3.28, 0.64], [7.05, 6.33, 2.12], [3.01, 3.26, 4.55], [1.82, 2.25, 6.78], [3.85, 5.95, 7.98], [4.51, 7.12, 5.56], [2.9, 1.39, 2.08], [3.29, 5.69, 4.19], [6.67, 0.93, 0.44], [0.36, 1.39, 7.14], [5.84, 5.68, 4.2]], "H": [[0.74, 0.07, 7.24], [4.21, 1.69, 8.66], [3.91, 1.04, 2.92], [5.86, 7.5, 5.53], [0.98, 3.41, 5.12], [8.35, 3.65, 7.49], [5.2, 2.72, 4.0], [3.75, 0.16, 7.45], [1.35, 0.19, 4.83], [2.07, 2.12, 8.83], [6.39, 9.5, 2.89], [7.23, 2.28, 4.55], [6.18, 0.42, 4.27], [8.18, 7.53, 5.72], [7.63, 5.79, 8.28], [0.6, 2.59, 3.06], [7.51, 8.81, 0.75], [1.22, 8.12, 4.15], [0.72, 4.52, 3.23], [8.47, 1.88, 1.09], [5.63, 7.87, 0.88], [4.42, 8.9, 3.77], [4.08, 3.39, 5.25], [2.91, 7.52, 6.82], [2.18, 8.26, 1.99], [9.43, 0.29, 0.91], [8.94, 6.19, 7.05], [4.31, 7.94, 7.51], [2.89, 2.78, 0.51], [5.13, 8.95, 6.09], [4.79, 1.7, 0.57], [8.81, 1.21, 8.6], [6.0, 0.01, 8.27], [0.39, 7.66, 6.59], [8.79, 3.31, 5.98], [2.75, 1.55, 6.5], [9.21, 2.4, 4.9], [0.93, 4.14, 7.8], [3.76, 0.63, 5.04], [6.53, 1.48, 9.35], [7.81, 0.23, 7.31], [8.84, 3.31, 9.45], [8.91, 3.8, 2.1], [7.23, 2.54, 8.07], [8.6, 8.99, 3.21], [6.7, 6.07, 6.83], [0.24, 1.87, 9.19], [2.44, 9.23, 8.9], [2.76, 8.58, 4.77], [9.34, 9.09, 8.45], [9.29, 8.23, 0.45], [2.11, 1.23, 2.99], [3.14, 2.15, 4.19], [8.71, 1.22, 3.08], [0.8, 3.79, 1.08], [4.29, 9.25, 9.19]], "N": [[9.85, 7.83, 1.19], [3.4, 6.91, 3.27], [5.76, 3.83, 0.79], [4.8, 8.05, 1.44], [0.43, 0.26, 4.4], [0.9, 7.31, 3.6], [5.25, 0.94, 1.08], [1.88, 3.38, 5.6], [7.47, 1.98, 1.29], [8.4, 4.08, 6.56], [3.88, 7.18, 6.99], [8.31, 6.45, 2.82], [6.03, 1.21, 6.27], [5.24, 5.92, 8.58], [3.47, 4.64, 7.07], [7.01, 5.13, 4.76], [7.01, 6.26, 0.69], [9.9, 6.03, 9.55], [5.44, 2.72, 3.01], [8.32, 3.76, 2.93], [2.69, 6.13, 9.02], [0.99, 7.78, 7.41], [2.15, 5.82, 5.17], [2.09, 2.95, 8.24], [1.73, 6.08, 1.47], [4.53, 2.58, 8.29], [9.65, 5.56, 5.02], [7.16, 9.49, 0.08], [5.84, 3.97, 6.52], [6.23, 0.49, 3.26], [0.37, 0.6, 1.29], [5.81, 6.24, 2.88], [2.8, 0.36, 1.07], [6.78, 7.92, 7.94], [4.1, 5.59, 1.16], [8.13, 3.92, 9.87], [4.62, 5.64, 5.04], [3.01, 2.86, 1.52], [1.5, 9.34, 9.25], [3.18, 4.35, 3.4], [9.58, 1.84, 8.37], [0.87, 4.99, 7.19]], "Si": [[1.71, 4.25, 2.18], [9.33, 7.78, 2.8], [1.1, 6.32, 8.29], [5.53, 5.42, 0.18], [4.55, 0.32, 6.22], [0.31, 1.15, 2.94], [5.97, 2.5, 7.37], [9.21, 1.03, 5.57], [4.21, 9.45, 0.7], [8.45, 5.17, 3.89], [4.44, 3.89, 2.04], [8.25, 5.59, 9.61], [7.08, 8.38, 6.27], [7.33, 2.33, 3.1]]}}, "density": {"method": "It's an input.", "g_per_cm3": 2.26}, "pressure": {"method": "The static pressure at that density, in r²SCAN+rVV10 by our DFT code.", "known_error": "It was within 1.5 GPa of VASP's in 19 films. It depends on the quench, and isn't a prediction of a deposited film's stress.", "gpa": 7.6}, "thermal_conductivity": {"method": "Calculated by the harmonic theory of Allen and Feldman, in r²SCAN+rVV10 without spin, by our plane-wave PAW DFT code. That relaxed the cell's atoms again at its volume, to 0.003 eV/Å, and found its force constants by perturbation theory, at 500 eV and the k-point (¼, ¼, ¼). They were interpolated to 4×4×4 wavevectors, with the long-ranged forces of the Born charges. A mode's diffusivity sums its couplings to the others by the heat flux, and we gave that sum's delta function a Gaussian's standard deviation of 2.1 meV, which is four spacings of the lower half of the modes. The modes have Bose–Einstein statistics, and the structure is frozen at every temperature. Anharmonicity, the long free paths of sound waves, any electrons' heat and a film's interfaces are left out.", "known_error": "It failed its check, and can read far too low. For 17 films of silicon nitride, silicon and carbon at room temperature, it gave a median 0.7 of the measured value, and 0.4 to 1.0 for eight in ten. It told them apart no better than one constant does. Hydrogenated silicon came out at a third of the measured value, and a bulk diamond-like carbon at under a tenth. Three carbon films read 0.8 to 1.5 at room temperature, and 0.4 to 0.9 at 100 K.", "cautions": ["Some of these results are doubtful; see the notes after them."], "at_300_k_w_per_m_k": 0.978, "along_x_y_and_z_at_300_k_w_per_m_k": [1.16, 0.849, 0.926], "by_temperature_w_per_m_k": {"100 K": 0.37, "150 K": 0.57, "200 K": 0.733, "250 K": 0.867, "300 K": 0.978, "400 K": 1.14, "500 K": 1.26, "600 K": 1.33}, "notes_on_the_results": {"cautions": ["In this cell, halving or doubling the Gaussian changes the value at 100 K by 11%."]}}, "dielectric_response": {"method": "Perturbation theory in r²SCAN+rVV10 by our DFT code, on a shifted 2×2×2 mesh, with the ions' part from the harmonic modes at Γ. One soft mode can dominate that part in a cell.", "known_error": "These weren't checked against measurements, and defect levels in a quenched cell's gap can inflate them. In 16 cells the electronic constant was a median 7% above that of a method in VASP, and the static one 11%.", "electronic_dielectric_constant": 4.2, "static_dielectric_constant": 7.82, "mean_born_charges_e": {"B": 1.71, "H": -0.1, "N": -1.98, "Si": 2.94}}, "run_times": ["r²SCAN+rVV10 relaxation, perturbation theory with a field and Allen–Feldman sums in our DFT code (140 atoms): 638 s on 16 vCPUs (AMD EPYC)."]}